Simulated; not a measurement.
{"formula": "Cr3Rh4Si", "space_group": "I4/mmm", "property": "plasma frequency and Fermi velocity", "method": {"name": "r²SCAN", "program": "The DFT code and BoltzTraP2 26.3.1", "known_error": "In our tests on 28 metals, its plasma frequencies missed the measured ones by 13% in the median and were mostly too high, most of all in the magnets Fe and FeSn, at 1.7 and 2.6 times the measured."}, "notes": ["BoltzTraP2 interpolated the bands from 1530 irreducible k-points. The sums over the Fermi surface are at 300 K, without spin–orbit coupling. The plasma frequency is Drude's, unscreened. All electrons are taken to have one mean free path λ, which isn't calculated. Correlations that make electrons heavier are left out.", "These are the figures of the magnetic order that is given, and can change much with that order.", "The remaining notes are on the crystal's structure and ground state.", "r²SCAN can give a metal moments that are too large, or that the real one lacks, and can choose the wrong order.", "r²SCAN's large moments on Cr made several metals' volumes over 5% too large in our tests."], "values": {"plasma_frequency_eV": 3.18, "rms_fermi_velocity_1e5_m_per_s": 2.79, "resistivity_times_mean_free_path_1e-16_ohm_m2": 15.5, "lowest_plasma_frequency_eV": 2.58, "highest_plasma_frequency_eV": 3.44, "resistivity_times_mean_free_path_along_best_axis_1e-16_ohm_m2": 13.3, "resistivity_times_mean_free_path_along_worst_axis_1e-16_ohm_m2": 22.9}, "structure": {"cell": {"a": 3.921, "c": 13.932}, "sites": [["Cr", "2a", 0, 0, 0], ["Cr", "4e", 0, 0, 0.2511], ["Rh", "8g", 0, 0.5, 0.1164], ["Si", "2b", 0, 0, 0.5]], "relaxed_in": "r²SCAN", "starting_structure": "a calculated one from the Alexandria database"}, "ground_state": {"method": "r²SCAN", "program": "dft", "energy_above_hull_meV_per_atom": 0, "magnetic_order": "antiferromagnetic"}, "notes_on_the_results": {"notes": ["The plasma frequency is 3.44 eV in the ab plane and 2.58 along c, with a root mean square of 3.18. On their own k-mesh, these sums have 0.67 states per eV and atom at the Fermi level.", "The resistivity times λ is 13.3 × 10⁻¹⁶ Ω m² in the ab plane and 22.9 along c, with a harmonic mean of 15.5."]}, "run_times": {"this_property": ["r²SCAN single point with band energies, 14 runs (16 atoms, 400 k-points, spin-polarised): from 11 s (bands at 56 k-points) to 77 s (bands at 320 k-points) on 16 vCPUs, summing to 12 min.", "BoltzTraP2, band interpolation and Boltzmann transport, 5 runs (16 atoms, 26 bands): from 5 s (56 irreducible k-points) to 23 s (1,530 irreducible k-points) on 4 vCPUs (Intel Xeon), summing to 51 s.", "Together these used 3.2 vCPU-hours."]}}